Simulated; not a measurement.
{"formula": "GeSb2Se4", "space_group": "R3m", "property": "lattice thermal conductivity", "of": {"temperature_K": 600}, "method": {"name": "the phonons' Boltzmann equation with three-phonon, four-phonon and isotope scattering, and wave-like tunnelling between branches, on forces from r²SCAN+rVV10", "program": "The DFT code, phono3py 4.13 and FourPhonon 1.3, with our own scripts for the force constants", "known_error": "In our tests near 300 K, some in PBEsol, crystals that were too anharmonic for this method or had imaginary modes came out at 0.3 to 4 times the measured value."}, "notes": ["The crystal is taken as perfectly ordered, and any mixing of its elements on one kind of site, as in a solid solution, would usually lower the conductivity, and greatly if their masses differ widely.", "An element's sites are numbered in the order in which the structure lists them.", "Wavevectors q are in the reciprocal axes of the conventional cell.", "The values leave out spin–orbit coupling.", "The remaining notes are on the crystal's structure and ground state.", "With spin–orbit coupling a gap in r²SCAN+rVV10 is usually too narrow, so it needn't be nearer the real one than the gap without."], "caution": "Some of these results are doubtful; see the notes after them.", "structure": {"cell": {"a": 3.984, "c": 39.616}, "sites": [["Ge", "3a", 0, 0, 0], ["Sb", "3a", 0, 0, 0.1416], ["Sb", "3a", 0, 0, 0.5708], ["Se", "3a", 0, 0, 0.2777], ["Se", "3a", 0, 0, 0.4358], ["Se", "3a", 0, 0, 0.6987], ["Se", "3a", 0, 0, 0.8572]], "relaxed_in": "r²SCAN+rVV10", "starting_structure": "a calculated one, made by putting other elements into a structure from the Materials Project or the Crystallography Open Database and relaxing it with the learned potential PET-OMat"}, "values": {"conductivity_W_per_m_K": null}, "ground_state": {"method": "r²SCAN+rVV10", "program": "dft", "energy_above_hull_meV_per_atom": 45, "magnetic_order": "none"}, "notes_on_the_results": {"notes": ["The conductivity isn't settled, since at 600 K the calculated widths of its phonons are on average 12.5% of their frequencies, and we trust this perturbation theory only up to 8%. The fitted force constants give no imaginary phonon.", "Much of the heat would pass by tunnelling between modes, which this method overestimates in a crystal of weakly bound layers, chains or molecules. The solution itself came to 0.80 W/(m K), as a mean over directions. That and the figures below may be far off, and count as no values. In our tests, crystals that were too anharmonic mostly came out at 0.4 to 0.9 times their measured conductivities, but CuI at 4 times. The force constants were fitted to the forces in 178 randomly displaced supercells, without the long-range forces of Born charges, which couldn't be calculated.", "By direction, the solution came to 1.03 W/(m K) in the plane of a and b, and 0.34 along c. The lowest isn't settled, since much of it is tunnelling between modes, which this method overestimates across weakly bound layers or chains.", "The heat capacity is 1.59 MJ/(m³ K). In displacements as large as classical thermal motion's, the cubic forces are 27% of the harmonic ones. The strongest bonds set that figure, which says little of a loosely held atom. Over all the modes, most of which carry little heat, the phonons' widths are on average 12.5% of their frequencies. Four-phonon collisions make 16% of the scattering of those that carry the heat.", "Half of the heat is carried by phonons below 42 cm⁻¹, and nine tenths below 99, in a spectrum that reaches 214. Half is carried by free paths of over 3.2 nm, in modes that hold 2.4% of the heat capacity. Half is carried by phonons that are faster than 1.6 km/s, and half by those that live longer than 2.2 ps. These medians follow whichever modes still carry the heat, so more scattering can raise them.", "By frequency, in steps of 20 cm⁻¹ from zero, the shares of the heat are 22, 27, 18, 18, 7, 3, 2 and 2%, with 4% above 160. By branch, counted from the lowest at each wavevector, the first 6 carry 20, 19, 20, 7, 7 and 6%, and the other 15 together 21%.", "These are the 8 modes with the largest shares of the heat on this mesh of 1,521 wavevectors, each with its number of equivalent wavevectors, its frequency, speed and lifetime, and their joint share: branch 3 at q = (0, 1/13, 1/3), ×6, 27 cm⁻¹, 3.3 km/s, 8.0 ps, 3.1%; branch 3 at q = (1/13, 0, 0), ×6, 27 cm⁻¹, 3.4 km/s, 6.3 ps, 3.0%; branch 2 at q = (1/13, 0, 0), ×6, 16 cm⁻¹, 2.2 km/s, 13 ps, 2.6%; branch 2 at q = (1/13, 0, 1/3), ×6, 14 cm⁻¹, 1.9 km/s, 16 ps, 2.1%; branch 1 at q = (1/13, 0, 0), ×6, 15 cm⁻¹, 2.1 km/s, 11 ps, 1.8%; branch 3 at q = (0, 0, 1/3), ×2, 7 cm⁻¹, 2.6 km/s, 63 ps, 1.6%; branch 1 at q = (1/13, 0, 1/3), ×6, 14 cm⁻¹, 1.9 km/s, 14 ps, 1.6%; branch 2 at q = (0, 1/13, 1/3), ×6, 17 cm⁻¹, 2.1 km/s, 10.0 ps, 1.6%. The modes nearest Γ also stand for the longer waves that the mesh misses, so their shares, and those of the lowest frequencies, depend on the mesh. The four-phonon rates are sampled at random, so the lifetime and share of a mode that is scattered mostly that way can be far off.", "It would be 13% higher without four-phonon scattering, the same with one isotope of each element, and 1% lower by relaxation times, which treat every collision as resisting the flow. Tunnelling between modes gives 38% of it, or 0.30 W/(m K), which is left out of the shares of the heat above. Our own correction for the longest sound waves, which phono3py's mesh samples poorly, gives 4% of the conductivity. In grains of 100 nm, whose walls scatter every phonon, it is 0.75 W/(m K), or 94% as much. Of the heat in those grains, tunnelling aside, half is carried below 48 cm⁻¹ and nine tenths below 105, and the lowest three branches carry 54%. Tunnelling isn't calculated again for the mean values without four-phonon scattering, with one isotope of each element and in grains, but is held at 0.30 W/(m K).", "By the fitted force constants, the lowest optical mode at Γ is 37 cm⁻¹, moving the atoms mostly perpendicular to c, with 39% of its kinetic energy on Se (34% on Se3), 37% on Ge and 24% on Sb (19% on Sb1); and the lowest mode of the waves that double the cell, at q = (0, 0, 3/2), is 17 cm⁻¹, moving the atoms mostly perpendicular to c, with 55% of its kinetic energy on Sb (28% on Sb2 and 27% on Sb1) and 41% on Se (13% on Se1 and 12% on Se4). Under 40 cm⁻¹ the fit can be off by tens of cm⁻¹, and can hide a weak instability.", "At 600 K its phonons are strongly damped. Heat then also shifts their frequencies, which is left out, and can change the value by a third or more.", "A separate calculation of its harmonic spectrum, by frozen waves, found no imaginary mode at its own wavevectors.", "The remaining notes are on the crystal's structure and ground state.", "Another structure of this formula, one from OQMD in space group R-3m, lies 15 meV per atom below the crystal.", "In r²SCAN+rVV10, a gap as narrow as this crystal's is often half the real one, or less."]}, "run_times": {"this_property": ["Drawing of randomly displaced supercells: 2 s on 4 vCPUs (AMD EPYC).", "r²SCAN+rVV10 single point, 182 runs: from 9 s (21 atoms, 18 k-points) to 30 s (35 atoms, 24 k-points) on 16 vCPUs (AMD EPYC), summing to 59 min.", "phono3py and FourPhonon, phonon Boltzmann transport with three-phonon scattering and randomly sampled four-phonon processes, after a fit of force constants to given forces (7 atoms, 1,521 three-phonon q-points): 3.5 min on 16 vCPUs (Intel Xeon).", "Together these used 17 vCPU-hours."]}}